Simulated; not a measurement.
{"formula": "Ba8Zr3Sb4O24", "space_group": "I4/mmm", "property": "orbital make-up of the electronic states", "method": {"name": "r²SCAN, with Löwdin's projections of the states", "program": "our DFT code", "known_error": "In our tests on 61 crystals, our DFT code and VASP agreed within 0.05 eV on a centre and 1 point on a share nine times in ten, but another choice of orbitals often changes a share by 10 to 60% of itself, and typically moves a centre by 0.1 eV, or by 0.3 for an early metal's d and 0.7 for a metal's p."}, "notes": ["Our DFT code projects the states on free atoms' orbitals, made orthogonal by Löwdin's method, and our own script averages over energy, so counts and shares are approximate.", "A shell's centre is the mean energy of the middle 80% of its filled states, over all its element's atoms, and its marks are the means around their 10% and 90% points. Its count includes its share of the bonds, so a formally empty shell has one too.", "What a shell has below the lowest energy that is counted, as in the 2s bands of N, O and F, is left out, so its count can be short.", "Energies are from the valence-band top, and states are counted down to −12 eV, or −17 for Ba 5p and Sb 5s. A shell may have gaps between its marks, so its centre is a mean and needn't be a level. Weight in a distant band can pull a mark far out, and the centre too.", "The shares of the highest filled and the lowest empty state are means over any states that are degenerate with them. Those within 0.3 eV can differ, since a flatter band nearby can outweigh that state.", "The rest of the states lies in shells that aren't named, such as most elements' outer s, or in no orbital, as between the atoms. Most metals' empty p shells aren't projected on, so their neighbours' counts and shares take in part of that weight.", "The empty d shell of Ba is projected on for the shares, and not for the counts.", "The d shell of Ba is wide enough to take in part of the neighbours' states, so its weight in the filled states can be too high.", "These states are calculated without spin–orbit coupling, which would split Ba 5p and Sb 5p.", "The remaining notes are on the crystal's structure and ground state.", "The gap in r²SCAN is typically 20 to 30% too narrow, by our tests."], "values": {"filled_shells": {"Ba 5p": {"electrons_per_atom": 5.9, "centre_eV": -10.36, "lower_mark_eV": -10.7, "upper_mark_eV": -9.3}, "Zr 4d": {"electrons_per_atom": 1.9, "centre_eV": -3.08, "lower_mark_eV": -6.1, "upper_mark_eV": -1.7}, "Sb 5s": {"electrons_per_atom": 0.7, "centre_eV": -7.47, "lower_mark_eV": -7.9, "upper_mark_eV": -6.6}, "Sb 5p": {"electrons_per_atom": 1.1, "centre_eV": -4.29, "lower_mark_eV": -5.2, "upper_mark_eV": -2.7}, "O 2p": {"electrons_per_atom": 5.1, "centre_eV": -1.84, "lower_mark_eV": -4.7, "upper_mark_eV": -0.5}}, "shares_within_0.3_eV_of_the_valence_band_top_percent": {"O 2p": 95, "Ba 5d": 2, "the rest": 2}, "shares_within_0.3_eV_of_the_conduction_band_bottom_percent": {"Sb 5s": 35, "Zr 4d": 24, "O 2p": 22, "Sb 5p": 1, "Ba 5d": 1, "the rest": 16}, "shares_of_the_highest_filled_state_percent": {"O 2p": 97, "Ba 5d": 2, "the rest": 1}, "shares_of_the_lowest_empty_state_percent": {"Sb 5s": 36, "Zr 4d": 26, "O 2p": 20, "Sb 5p": 1, "Ba 5d": 1, "the rest": 16}}, "structure": {"cell": {"a": 8.278, "c": 16.678}, "sites": [["Ba", "16m", 0.2332, 0.2332, 0.3819], ["Zr", "2a", 0, 0, 0], ["Zr", "4d", 0, 0.5, 0.25], ["Sb", "4c", 0, 0.5, 0], ["Sb", "4e", 0, 0, 0.2426], ["O", "4e", 0, 0, 0.1251], ["O", "4e", 0, 0, 0.3576], ["O", "8g", 0, 0.5, 0.1237], ["O", "8i", 0.2528, 0, 0], ["O", "8j", 0.2295, 0.5, 0], ["O", "16n", 0, 0.2458, 0.2438]], "relaxed_in": "r²SCAN", "starting_structure": "a calculated one from the Materials Project"}, "ground_state": {"method": "r²SCAN", "program": "our DFT code", "energy_above_hull_meV_per_atom": 0, "magnetic_order": "none"}, "notes_on_the_results": {"notes": ["The highest energy at which Ba 5p holds most of the states is −10.02 eV, and the next band begins 2.00 eV above that."]}, "run_times": {"this_property": ["Our DFT code, r²SCAN single point with density of states, 2 runs (39 atoms, 4×4×4 k-mesh, 8×8×8 k-mesh for the density of states): 72 to 85 s each on 16 vCPUs (AMD EPYC).", "Of these, the runs added for the analysis of the shells (methods run: r²SCAN) used 19 vCPU-minutes.", "Of these, the runs added for the analysis of the band edges (methods run: r²SCAN) used 23 vCPU-minutes.", "A calculation may also rest on runs that weren't added for it."]}}